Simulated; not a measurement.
{"formula": "Sc2CoSb", "space_group": "P2_1/m", "property": "orbital make-up of the electronic states", "method": {"name": "r²SCAN, with Löwdin's projections of the states", "program": "our DFT code", "known_error": "In our tests on 61 crystals, our DFT code and VASP agreed within 0.05 eV on a centre and 1 point on a share nine times in ten, but another choice of orbitals often changes a share by 10 to 60% of itself, and typically moves a centre by 0.1 eV, or by 0.3 for an early metal's d and 0.7 for a metal's p."}, "notes": ["Our DFT code projects the states on free atoms' orbitals, made orthogonal by Löwdin's method, and our own script averages over energy, so counts and shares are approximate.", "A shell's centre is the mean energy of the middle 80% of its filled states, over all its element's atoms, and its marks are the means around their 10% and 90% points. Its count includes its share of the bonds, so a formally empty shell has one too.", "Energies are from the Fermi level, and states are counted down to −12 eV, or −17 for Sc 3d, Sb 5s and Sb 5p. A shell may have gaps between its marks, so its centre is a mean and needn't be a level. Weight in a distant band can pull a mark far out, and the centre too.", "Densities of states are of both spins, and are converged to about 5%, except beside narrow peaks and in dips. Those at the Fermi level are averaged over about 0.1 eV, so beside a steep edge they take in its tail.", "The rest of the states lies in shells that aren't named, such as most elements' outer s, or in no orbital, as between the atoms. Most metals' empty p shells aren't projected on, so their neighbours' counts and shares take in part of that weight.", "The d shell of Sc is wide enough to take in part of the neighbours' states, so its weight in the filled states and at the Fermi level can be too high.", "These states are calculated without spin–orbit coupling, which would split Sb 5p.", "The remaining notes are on the crystal's structure and ground state.", "r²SCAN puts the magnetic metals Cr, Fe and Co too low in energy beside many of their compounds, so one that has been made can seem unstable, most of all where that element is among its competing phases.", "r²SCAN can give a metal moments that are too large, or that the real one lacks, and can choose the wrong order."], "caution": "The crystal's structure or ground state is in some doubt; see the notes after the results.", "structure": {"cell": {"a": 5.708, "b": 4.152, "c": 7.308, "beta": 113.47}, "sites": [["Sc", "2e", 0.1588, 0.25, 0.404], ["Sc", "2e", 0.771, 0.25, 0.9447], ["Co", "2e", 0.1471, 0.25, 0.7986], ["Sb", "2e", 0.5997, 0.25, 0.2782]], "relaxed_in": "r²SCAN", "starting_structure": "a calculated one from the Alexandria database"}, "values": {"filled_shells": {"Sc 3d": {"electrons_per_atom": 1.9, "centre_eV": -1.81, "lower_mark_eV": -4.9, "upper_mark_eV": -0.5}, "Co 3d": {"electrons_per_atom": 7.9, "centre_eV": -1.79, "lower_mark_eV": -3.0, "upper_mark_eV": -0.8}, "Sb 5s": {"electrons_per_atom": 1.6, "centre_eV": -10.2, "lower_mark_eV": -10.8, "upper_mark_eV": -7.1}, "Sb 5p": {"electrons_per_atom": 4.0, "centre_eV": -3.43, "lower_mark_eV": -5.1, "upper_mark_eV": -1.2}}, "states_at_the_fermi_level_per_eV_per_atom": 0.053, "mean_states_per_eV_per_atom_in_ranges_from_the_fermi_level": {"−1.5 to 0 eV": 1.03, "−0.3 to 0 eV": 0.42, "0 to 0.3 eV": 0.14, "0 to 1.5 eV": 0.82}, "shares_at_the_fermi_level_percent": {"Sc 3d": 49, "Co 3d": 25, "Sb 5p": 10, "Sb 5s": 1, "the rest": 15}, "states_at_the_fermi_level_per_eV_per_atom_of_its_element": {"Sc 3d": 0.052, "Co 3d": 0.054, "Sb 5s": 0.002, "Sb 5p": 0.021}}, "ground_state": {"method": "r²SCAN", "program": "our DFT code", "energy_above_hull_meV_per_atom": 117, "magnetic_order": "antiferromagnetic"}, "notes_on_the_results": {"notes": ["Within 1.5 eV of the Fermi level the density of states, per eV and atom and averaged over about 0.1 eV, is highest (1.73) at −1.35 eV. It stays above half of that from −2.53 to −0.68 eV, which reaches beyond those 1.5 eV. Within 1.5 eV of the Fermi level it is lowest (0.051) at +0.05 eV.", "The remaining notes are on the crystal's structure and ground state.", "A non-collinear magnetic order, of which none was calculated, is likely to be lower.", "The ground state's bands, in r²SCAN, touch or overlap only slightly, and that functional can close a real gap."]}, "run_times": {"this_property": ["Our DFT code, r²SCAN single point with density of states (16 atoms, 84 k-points, 1,120-point k-mesh for the density of states, spin-polarised): 3.6 min on 16 vCPUs (Intel Xeon)."]}}